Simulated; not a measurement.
{"formula": "BaZnOTe", "space_group": "P6_3mc", "property": "effective masses", "method": {"name": "r²SCAN+rVV10 without spin–orbit coupling or phonons, as the bare bands' conductivity masses, averaged over each edge's carriers at 300 K", "program": "The DFT code and BoltzTraP2 26.3.1", "known_error": "In our tests against HSE06 with spin–orbit coupling, r²SCAN's mean masses were 8% off for the electrons of 12 semiconductors and 13% off for the holes of nine, which were mostly too light."}, "notes": ["A carrier's mass is the harmonic mean over directions.", "The distance to the next band is the least at one k-point, among the states within 0.1 eV of the edge.", "Spin–orbit coupling on its heavy atoms can change the masses markedly.", "The remaining notes are on the crystal's structure and ground state.", "The gap in r²SCAN+rVV10 is typically 20 to 30% too narrow, by our tests.", "With spin–orbit coupling a gap in r²SCAN+rVV10 is usually too narrow, so it needn't be nearer the real one than the gap without."], "structure": {"cell": {"a": 4.302, "c": 12.691}, "sites": [["Ba", "2b", "1/3", "2/3", 0], ["Zn", "2a", 0, 0, 0.2037], ["O", "2a", 0, 0, 0.0549], ["Te", "2b", "1/3", "2/3", 0.285]], "relaxed_in": "r²SCAN+rVV10", "starting_structure": "a calculated one, made by putting other elements into a structure from the Materials Project or the Crystallography Open Database and relaxing it with the learned potential PET-OMat"}, "values": {"electron_mass_mₑ": 0.22, "electron_masses_by_direction_mₑ": {"in the ab plane": 0.17, "along c": 0.56}, "electron_density_of_states_mass_mₑ": 0.25, "effective_density_of_conduction_states_at_300_K_per_cm3": 3.1e+18, "conduction_bottom_at": "Γ", "distance_to_the_next_conduction_band_eV": 0.04, "hole_mass_mₑ": 0.77, "hole_masses_by_direction_mₑ": {"in the ab plane": 0.55, "along c": 3.8}, "hole_density_of_states_mass_mₑ": 1.6, "effective_density_of_valence_states_at_300_K_per_cm3": 5e+19, "valence_top_at": "Γ", "distance_to_the_next_valence_band_eV": 0.0}, "ground_state": {"method": "r²SCAN+rVV10", "program": "dft", "energy_above_hull_meV_per_atom": 34, "magnetic_order": "none"}, "notes_on_the_results": {"notes": ["Two bands meet at the valence top."]}, "run_times": {"this_property": ["r²SCAN+rVV10 single point with band energies, 4 runs (8 atoms, 54 k-points): from 12 s (bands at 42 k-points) to 17 s (bands at 81 k-points) on 4 vCPUs (AMD EPYC), summing to 58 s.", "r²SCAN+rVV10 single point with band energies, 2 runs (8 atoms, 54 k-points, bands at 320 k-points): 10 to 11 s each on 16 vCPUs (AMD EPYC).", "BoltzTraP2, band interpolation and Boltzmann transport (8 atoms, 6 bands, 234 irreducible k-points): 19 s on 4 vCPUs (AMD EPYC).", "Together these used 11 vCPU-minutes."]}}